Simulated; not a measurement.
{"fragment": "SiH2CH3", "formula": "SiCH5", "face": "hexagonal MoSi₂(10-11)", "about": "Part of a network of reactions for the thermal atomic layer deposition of MoSi2 on itself. The slab was cut from the crystal at rev-vdW-DF2's lattice (a = 4.612, c = 6.600 Å), and is 6.8 Å thick, with its lowest 45% of atoms held and Si outermost. In rev-vdW-DF2 it had the lowest surface energy, by only 0.7%, of 24 endings of 6 low-index faces that aren't polar, each in its smallest cell, at chemical potentials midway between those of the film's equilibria with its two neighbouring solids. In rev-vdW-DF2's tests of this slab with Cl, CO and an adatom, a finer k-mesh than the energies' moved an energy of adsorption by up to 0.02 eV (1.5%), a wider cell (where the site was the same) by 0.02 eV (1.3%), and more held layers by 0.03 eV (2.0%), where the percentages are of those energies' mean size. The solid MoSi2 of a cycle's reactions is the usual form, against which this one's static energy is +0.028 eV an atom in rev-vdW-DF2. The film is taken to be this form of the crystal, though it may grow in another, or be amorphous.", "method": "Plane-wave PAW DFT. rev-vdW-DF2 made the structures and vibrations, from starts that learned potentials proposed, and r²SCAN+rVV10, optB88-vdW and RPBE are single points on those structures. optB88-vdW is close kin to rev-vdW-DF2, so their agreement shows little, and RPBE has no dispersion, so it binds large fragments too weakly. A star marks what is adsorbed. Each fragment is alone in its cell on a clean face, where a film that grows is crowded and rough. Energies are electronic, with no zero-point energy unless they say so. The slab is Mo18Si42, with its lowest 27 atoms held, in a cell of 1.07 nm² by 25 Å, with a dipole correction. Its k-mesh is 2×2 shifted for structures and 3×3 for energies, which are extrapolated from a Gaussian smearing of 0.2 eV. Each energy had a search for lower electronic states. rev-vdW-DF2's also tested for a magnet, and the other methods have spin only where it found one. Free molecules and solids were relaxed in rev-vdW-DF2 too, in cells and meshes of their own, and each method has one cutoff for them and the slab. Atoms count as bonded within 1.22 times the sum of their covalent radii plus 0.1 Å, and hollows of different stacking aren't told apart. Wavenumbers are with the slab held still, so by the reduced mass the stretch of a bond to one of its atoms is too low, by up to about half where that atom is much the lighter.", "search": "The learned potential PET-MAD relaxed 40 starts, which were made by docking it at random sites. It then tried 16 changes to the lowest. Another learned potential relaxed 96 more starts. DFT relaxed 6 of the proposed structures. Its state came from none of those searches' starts, but from a second search or a saddle's descent.", "known_errors": ["Against 9 binding energies of H, O and small molecules on Ru, Rh and Ir, derived from measurements, the mean absolute error was 0.33 eV (29% of the mean size) in rev-vdW-DF2, 0.49 (43%) in r²SCAN+rVV10, 0.33 (29%) in optB88-vdW and 0.29 (25%) in RPBE. In rev-vdW-DF2, all of them were too strong. RPBE's error is mostly that of NH₃ and two alkanes, which it binds too weakly or not at all. In rev-vdW-DF2, 7 differences between them of over 0.2 eV (0.61 on average) were 25% off, and 100% had the right sign. So rev-vdW-DF2 missed our pass mark (0.2 eV and 25%, with differences under 50% off and 85% right in sign). Trends between faces are barely tested. No measured case had a halogen, a precursor or a large ligand, or was on Mo or a compound.", "A random 75 early fragments were searched again, about three times as hard and from another seed. In rev-vdW-DF2 that found a state over 0.1 eV lower (3% of a mean formation energy) in 6 of them, by at most 0.8 eV. The larger ones among them had had about 50 to 65 starts on PET-MAD, where later ones have 112."], "first_starts_that_became_something_else_on_PET-MAD": {"SiHCH3* + H*": 2}, "formation_energy_eV": {"reaction": "CH4(g) + SiH4(g) → SiH2CH3* + 1.5 H2(g)", "rev-vdW-DF2": -0.65, "r²SCAN+rVV10": -0.76, "optB88-vdW": -0.59, "RPBE": 0.08, "range": "0.84 eV, 162% of their mean size (0.17 eV without RPBE)", "signs": "differ, but only by RPBE's"}, "in_rev-vdW-DF2": {"bonded": "Si to 1 Mo and 1 Si; H to 1 Mo", "bonds_to_the_slab_Å": {"Si5–Si(s)": [2.33], "Si5–Mo(s)": [2.81], "H7–Mo(s)": [1.86]}, "own_bonds_Å": {"C1–H2": 1.1, "C1–H3": 1.1, "C1–H4": 1.1, "C1–Si5": 1.88, "Si5–H6": 1.5, "Si5–H7": 1.61}, "bader_charge_e": -0.06, "bader_charges_e": {"C1": -0.71, "H2": 0.02, "H3": 0.02, "H4": 0.02, "Si5": 1.84, "H6": -0.65, "H7": -0.6}, "work_function_eV": {"clean": 5.07, "with_it": 4.58}, "d_band_centre_of_the_bonded_atoms_when_clean_eV": -0.1, "largest_move_of_a_slab_atom_Å": 0.64, "wavenumbers_cm-1": "58 98 136 149 180 291 326 622 670 685 757 858 1231 1235 1397 1398 1545 2116 2939 3016 3025", "poses_and_their_eV_above_it_on_the_structures_mesh": [["Si to 1 Mo and 1 Si; H to 1 Mo", 0.0], ["Si to 1 Mo and 1 Si; H to 1 Mo", 0.02], ["Si to 1 Mo and 2 Si; H to 1 Si", 0.28], ["Si to 1 Si", 0.28]], "structure_Å": "C1 0.00 0.00 2.80; H2 -0.50 0.90 2.41; H3 -0.67 -0.48 3.53; H4 0.92 0.31 3.32; Si5 0.42 -1.19 1.41; H6 1.14 -2.39 1.94; H7 1.60 -0.35 0.70; Mo(s) 1.27 -0.32 -1.13; Si(s) -1.42 -1.87 0.14"}, "doubts": ["Some of these results are doubtful; see the notes after them."], "notes_on_the_results": {"doubts": ["In DFT 1 of its 6 starts didn't stay whole, and the lowest of those became SiHCH3* + H*, so this minimum may be a high and short-lived one, whose energy is no guide to how strongly the face binds it."]}, "run_times": ["a search for a fragment's poses with the learned potential PET-MAD (67 atoms): 217 s on 16 vCPUs (Intel Xeon).", "relaxations with a learned potential, and not DFT (67 atoms): 10 s on one shared H100.", "rev-vdW-DF2 relaxation of a slab, 7 runs (60 to 67 atoms): 35 to 399 s each on 16 vCPUs (AMD EPYC, Intel Xeon).", "rev-vdW-DF2 single point on a slab, with a search for lower electronic states, 3 runs (60 to 67 atoms): 21 to 731 s each on 16 vCPUs (AMD EPYC, Intel Xeon).", "r²SCAN+rVV10 single point on a slab, with a search for lower electronic states, 2 runs (60 to 67 atoms): 94 to 106 s each on 16 vCPUs (Intel Xeon).", "optB88-vdW single point on a slab, with a search for lower electronic states, 2 runs (60 to 67 atoms): 38 to 105 s each on 16 vCPUs (Intel Xeon).", "RPBE single point on a slab, with a search for lower electronic states, 2 runs (60 to 67 atoms): 32 to 33 s each on 16 vCPUs (Intel Xeon).", "rev-vdW-DF2 force constants of an adsorbate by finite differences in the DFT code, 2 runs (67 atoms): 221 to 345 s each on 16 vCPUs (AMD EPYC, Intel Xeon)."]}